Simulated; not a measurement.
{"formula": "Na4(BrO3)(ClO3)3", "space_group": "R3", "property": "refractive index and optical absorption", "method": {"name": "r²SCAN by independent particles, moved to HSE06's gap, without excitons, local fields, phonons or spin–orbit coupling", "program": "dft", "known_error": "In our tests on 54 crystals with direct gaps over 1.2 eV, it missed the refractive index measured below the gap by 3% on average, while Abbe numbers were about a quarter too high, and absorption near the edge was often only half the measured."}, "notes": ["The onsets share the error of HSE06's gap. In our tests on 19 crystals other than halides to which it gave over 6 eV, HSE06 missed the measured gap, mostly an edge of absorption, by 0.65 eV on average, and was usually too narrow.", "Coordinates of k are in the reciprocal axes of the conventional cell.", "The remaining notes are on the crystal's structure and ground state.", "The gap in r²SCAN is typically 20 to 30% too narrow, by our tests."], "caution": "Some of these results are doubtful; see the notes after them.", "values": {"refractive_index_at_long_wavelengths": 1.64, "electronic_permittivity": 2.68, "refractive_index_at_589_nm": 1.66, "refractive_index_at_589_nm_by_polarisation": {"across c": 1.66, "along c": 1.64}, "birefringence_at_long_wavelengths": 0.018, "birefringence_at_589_nm": 0.02, "abbe_number": 48, "onset_of_direct_absorption_at_1_per_μm_eV": 6.8, "onset_above_band_gap_eV": 0.0, "onset_of_direct_absorption_at_10_per_μm_eV": 6.8, "direct_absorption_at_589_nm_per_μm": 0, "efficiency_of_an_ideal_solar_cell_0.5_μm_thick_by_direct_absorption_percent": 0.0}, "structure": {"cell": {"a": 9.342, "c": 11.306}, "sites": [["Na", "3a", 0, 0, 0], ["Na", "9b", 0.0523, 0.4553, 0.092], ["Br", "3a", 0, 0, 0.6643], ["Cl", "9b", 0.1109, 0.721, 0.872], ["O", "9b", 0.0057, 0.8004, 0.8652], ["O", "9b", 0.1619, 0.7312, 0.9983], ["O", "9b", 0.1715, 0.4356, 0.8027], ["O", "9b", 0.1788, 0.0407, 0.6043]], "relaxed_in": "r²SCAN", "starting_structure": "a calculated one from the Materials Project"}, "ground_state": {"method": "r²SCAN", "program": "dft", "energy_above_hull_meV_per_atom": 125, "magnetic_order": "none"}, "notes_on_the_results": {"notes": ["Every transition is moved up by 1.23 eV, which makes the least direct gap 6.80 eV, as in HSE06. That is also its band gap.", "The transition across r²SCAN's least direct gap, at the zone-boundary point k = (0.5, 0, 0.5), is weak: its Kane energy 2|p|²/m is 0.94 eV, as a mean over polarisations (1.4 across c and 0.00 along c). That is summed over the 2 transitions within about 0.03 eV of the lowest. The first transition at that point whose mean Kane energy is 1 eV or more lies 0.44 eV higher. But absorption is strong just above that gap, so the transition across the least direct gap doesn't describe the edge.", "Up to 14 eV, the mean ε₂, smoothed by 0.1 eV, has 7 peaks, of which the lowest in energy and the most prominent are 2.0 at 6.9 eV, 4.3 at 8.4 eV, 3.5 at 10.6 eV and 3.6 at 12.7 eV.", "Spin–orbit coupling, which is left out, narrows the band gap by 0.09 eV, and may move the onsets by as much."]}, "run_times": {"this_property": ["HSE06 single point with band energies (20 atoms, 3×3×3 k-mesh, bands at 3 k-points): 79 s on 16 vCPUs (Intel Xeon).", "r²SCAN single point with independent-particle optics (20 atoms, 54 k-points, 133 bands, k·p interpolation between the k-points): 79 s on 4 vCPUs (Intel Xeon).", "r²SCAN single point with independent-particle optics (20 atoms, 54 k-points, 1 k-point for the optics, 42 empty bands): 35 s on 4 vCPUs (Intel Xeon).", "Together these used 29 vCPU-minutes."]}}